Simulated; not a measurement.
{"formula": "GaBrF", "space_group": "P-1", "property": "relaxed structure and formation energy", "method": {"name": "r²SCAN+rVV10", "program": "dft", "known_error": "On layered crystals in our tests, it missed measured formation enthalpies by 0.08 eV per atom and volumes by 1.9% on average; but in 131 F-rich crystals, r²SCAN+rVV10, mostly without a U, made every volume smaller than the measured one, by 6% on average. Its competing phases and elements may have used any of our builds. Put on one zero, their energies agreed within 0.13 meV per atom in nine of ten, but about one magnetic run in fifty ended in another state."}, "notes": ["The hull is built from a list of measured and predicted phases of these elements, in the same method. Most of those were relaxed by a learned potential and then loosely by DFT, which in a few left the potential's cell as it was.", "The formation energy is relative to α-Ga, solid Br₂ and F₂ molecules.", "Our list of phases has no other structure of this formula, so none was compared.", "The gap of a halide in r²SCAN+rVV10 is typically 25 to 35% too narrow, by our tests."], "values": {"formation_energy_eV_per_atom": -1.667, "energy_above_hull_meV_per_atom": 61, "cohesive_energy_eV_per_atom": 3.47, "band_gap_eV": 3.68, "gap_is_direct": false, "least_direct_gap_eV": 3.86, "density_g_per_cm3": 4.38, "volume_Å3_per_atom": 21.29, "magnetic_order": "none", "dimensions_of_bonding": 2, "is_polar": false, "nearest_neighbours_Å": {"Ga–F": 1.88, "Ga–Br": 2.37}, "neighbours": {"Ga": "2 F at 1.88 and 2.01 Å (77° apart), 2 Br at 2.37 and 2.82 Å and 1 Ga at 2.41 Å [GaF₂Br₂, all to one side, with angles of 77 to 159°]", "Br": "2 Ga at 2.37 and 2.82 Å (95° apart)", "F": "2 Ga at 1.88 and 2.01 Å (103° apart)"}, "lowest_mixture_of_other_formulas": [{"formula": "GaBr2", "space_group": "C2/m", "share_of_atoms": 0.5, "formation_energy_eV_per_atom": -0.838, "structure_is_from": "Alexandria"}, {"formula": "GaF3", "space_group": "R-3c", "share_of_atoms": 0.444, "formation_energy_eV_per_atom": -2.944, "structure_is_from": "the Materials Project"}, {"formula": "Ga", "share_of_atoms": 0.056}], "energy_above_that_mixture_meV_per_atom": 61}, "structure": {"cell": {"a": 4.646, "b": 5.468, "c": 5.987, "alpha": 62.26, "beta": 79.29, "gamma": 71.84}, "sites": [["Ga", "2i", 0.1601, 0.1213, 0.0251], ["Br", "2i", 0.1548, 0.323, 0.3007], ["F", "2i", 0.491, 0.2097, 0.7974]], "relaxed_in": "r²SCAN+rVV10", "before_relaxation": {"source": "a calculated one from the Alexandria database", "space_group": "P-1", "cell": {"a": 4.784, "b": 5.424, "c": 6.792, "alpha": 68.35, "beta": 86.93, "gamma": 72.77}, "sites": [["Ga", "2i", 0.1627, 0.131, 0.0148], ["Br", "2i", 0.1576, 0.3428, 0.2691], ["F", "2i", 0.468, 0.1923, 0.827]]}}, "notes_on_the_results": {"notes": ["DFT reaches this structure both by itself and after a learned potential has taken the relaxation's first steps. No distortion of lower symmetry was looked for, except any that an order of spins or orbitals brings, so the crystal may be unstable against one.", "Through its 2 Br and 2 F, Ga shares edges with 2 Ga.", "The strongest bonds, judged by their lengths, form layers, and the shortest contact between those is Br–F at 3.33 Å.", "No moments survive from a start with parallel spins.", "The band gap is indirect, from a point near k = (0.53, 0.48, 0.17) to a point near k = (0.44, 0.13, 0.33). The least direct gap lies at the zone-boundary point k = (0.5, 0.5, 0). Here k is in the reciprocal axes of the conventional cell."]}, "run_times": {"relaxation_and_ground_state": ["The learned potential PET-MAD, first guess at the structure, which DFT may not use (6 atoms): 12 s on 4 vCPUs (AMD EPYC).", "r²SCAN+rVV10 single point, 2 runs (6 atoms, spin-polarised): 10 s (75 k-points) and 11 s (72 k-points) on 4 vCPUs (Intel Xeon).", "r²SCAN+rVV10 relaxation, 3 runs (6 atoms): from 10 s (75 k-points, 12 steps) to 13 s (80 k-points, 2 steps) on 16 vCPUs (Intel Xeon), summing to 33 s.", "r²SCAN+rVV10 relaxation, 2 runs (6 atoms): 16 s (60 k-points, 7 steps) and 19 s (48 k-points, 10 steps) on 4 vCPUs (Intel Xeon).", "r²SCAN+rVV10 single point with band energies (6 atoms, 80 k-points, bands at 252 k-points): 6 s on 16 vCPUs (Intel Xeon).", "r²SCAN+rVV10 single point with band energies (6 atoms, 80 k-points, bands at 60 k-points): 10 s on 4 vCPUs (Intel Xeon).", "Together these used 16 vCPU-minutes."]}}